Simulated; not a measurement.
{"subject": "A step of wet etching: the Sn–O bond of Sn(OH)₃–OSn(OH)₃, attacked in water by water, helped by NH₃, with 3 further water molecules", "context": "The cluster is a free molecule that stands for one site of SnO₂, with no lattice to hold it. A metal starts with at most four neighbours here, fewer than it has in many solids, and so may react far more easily than its film. Its levels include its uptake of water, which is taken to be fast, so they aren't like for like with a nonmetal's. It can take up only the case's own few waters, which it shares with any second metal, so it may still have too few. The etchant is met in ammonia and the SC-1 clean. Clusters and etchants are crossed systematically, so this needn't be a workable etch, and one step's rate isn't a film's etch rate.", "cluster_smiles": "[OH][Sn]([OH])([OH])[O:2][Sn:1]([OH])([OH])[OH]", "etchant_smiles": "[OH2:3].N", "numbered_atoms": "1 is the centre, 2 leaves it, and 3 or an atom like it attacks. Protons on N, O, S and halogens are free to move, so the names are of the starting forms.", "total_charge": 0, "method": {"search": "A learned potential (OrbMol-v2), with a correction for the solvent that we fitted to DFT, searched at random for the complexes, intermediates and saddles, with protons passing directly or by way of the other molecules. It kept only paths on which the named etchant breaks the named bond, though a water may bind the centre too, and which leave the cluster's other bonds whole. So an attack by another of the molecules, on another bond or on a capping group may be faster. It also left out structures with a further bridge to a metal, which can be much lower. Most of that search ran on a quicker network that we taught to copy the potential, which then refined the lowest. A second search tried more of the waters on each metal, and other ways of sharing them and their protons, at the minima and saddles of the likelier paths, and a third did so again at those that then seemed to decide the barrier. DFT converged those that seemed clearly lower, and ωB97M-V chose among them. B3LYP-D4 binds each of a metal's ligands about 10 kJ/mol more weakly than ωB97M-V. That, and its liking for H₃O⁺, were then allowed for in choosing those forms, the paths and the side wells. All structures are closed shells, so no path by way of radicals, or of the solid's own electrons and holes, was searched.", "structures_and_vibrations": "B3LYP-D4 in PySCF, in a C-PCM continuum of water with SMD's radii (but at least 2 Å for metals), then converged the lowest candidates, followed each saddle downhill to both its ends by relaxations in short steps, and gave the vibrations, by differences of its forces. Its basis is def2-SVP on H to F, and def2-TZVP on heavier atoms without the main groups' f functions, with diffuse functions on N, chalcogens and halogens. Every structure, vibration and energy here is from DFT or beyond. ", "energies": "Final energies are single points by PySCF, in the def2-TZVPD basis with density fitting, in SMD's continuum of water at 25 °C, with SMD18's radii for Br and I and at least 2 Å for each metal. Elements past Kr have def2's scalar-relativistic core potentials, and there is no other relativity, no spin–orbit coupling and no counterpoise correction. The second continuum is C-PCM, with 1.2 times the van der Waals radii (1.32 Å for H, and at least 2.4 Å for metals) and no surface tensions. The values in a vacuum are on the same structures. There most ions with two or more negative charges don't bind their last electrons, which only the basis holds in. CCSD(T) is a composite estimate of its basis limit in a vacuum, with ωB97M-V's solvation energy added: Hartree–Fock in quadruple zeta, MP2's correlation extrapolated from triple and quadruple zeta (both by PySCF), and Psi4's DLPNO-CCSD(T) less its local MP2 in triple zeta, with its normal cut-offs, but for a tight one on pairs and looser ones on triples. The bases are jun-cc-pV(n+d)Z for H, B to F and Al to Cl, cc-pwCVnZ for the d block, and aug-cc-pwCVnZ less its highest diffuse shell for the heavier p block, with core potentials from Cu on. The d block's outer cores and the heavier p block's d shells are correlated, and other cores are frozen. On 14 small reactions of ours, the local approximation was 0.014 eV (0.6% of their mean size) from canonical CCSD(T) on average, and at most 0.04 eV (3%), and bound every complex a little too weakly.", "charges_and_bond_orders": "Charges, Wiberg's bond orders (both in intrinsic atomic orbitals) and frontier levels are ωB97M-V's in SMD. Atoms are numbered by their lines in that point's own structure, and angles are in degrees.", "free_energies": "A free energy adds to each method's energy the zero-point and thermal terms of a rigid rotor and harmonic oscillator, with Grimme's free-rotor entropy for soft modes, at 1 mol/L. Each state is the lowest arrangement that was found for it, with no symmetry number or entropy of conformers, so values are for one bond. Changes of conformer and of hydrogen bonds, the moves of protons away from an intermediate's centre or within the reactants' and products' complexes, and a metal's uptake of water are all taken to be fast.", "barriers_and_rates": "The barrier is the largest rise in free energy along the path, from the separate reactants, their complex, or any intermediate that is reached before that rise's top. B3LYP-D4, with estimated thermal terms, judges which minima off the path are so reached. But where such a minimum seemed deep enough to raise the barrier, and its way in lay within about 30 kJ/mol of that top, ωB97M-V at 25 °C settles it for all methods. Every method's barrier is along the path that is lowest by ωB97M-V, which needn't be its own lowest. Rates are Eyring's, with no tunnelling or recrossing. The continuum is that of pure water at 25 °C at every temperature, which is a rough stand-in for a hot or concentrated bath, and its own entropy is counted in the energy. Bringing molecules together costs a gas's entropy here, so a barrier from the separate reactants probably grows too fast with temperature, by roughly 15 kJ/mol in 100 K, and these rates give no reliable activation energy."}, "known_errors": "These calculations missed their check against measurements, in every method. On 31 measured rates of molecules in water, ωB97M-V's barriers are 13 kJ/mol (17%) off on average, which is over a hundredfold in rate. It orders 49 of 53 clearly different pairs of molecules' rates rightly, but its differences are about as far off as the measured ones are large. Against 19 etch rates of Si, Ge and their compounds, each taken as one site's barrier, it's 27 kJ/mol (30%) off, and orders only 16 of 21 clear pairs rightly, so it doesn't predict selectivities. Its 22 activation energies are 30 kJ/mol (51%) too low on average. No molecule tested an oxidation, fluoride's attack on Si, or any bond of Si or Ge but Si–O, and nothing tested HfO₂, ZrO₂, a low-k film or any III–V compound but AlN. For metals, ωB97M-V's barriers are 15 kJ/mol (29%) too low on average for eight exchanges on dissolved Al and Ga. Against nine etch rates of metals' oxides they are 44 (54%) too low, and order only 8 of 14 clear pairs rightly. Water's own path also runs in such a bath, so a barrier above water's doesn't mean that this etchant slows the step. In our own tests, three new searches in place of the one, with an earlier and less thorough way of following them up, moved 102 barriers by 4 kJ/mol (6%) on average, 13 of them by over 10, and by at most 26. Converging and vibrating the structures again in a triple-zeta basis on every atom moved 21 smaller cases' barriers by 1.2 kJ/mol (1.4%) on average, and by at most 4. The forces leave out the grid's response. Adding it, on a finer grid, moved 34 structures' free energies by 0.3 kJ/mol on average (0.4% of a typical barrier), and by at most 3.", "separate_reactants": {"about": "The zero of every level is the cluster alone at 1 mol/L, and the etchant together with its waters at 1 mol/L, each in the continuum. Its metal has taken up no more water there, so the other levels include any that it then binds.", "cluster": {"centre": "Sn6", "centre's_charge": 2.04, "centre's_neighbours": [{"atoms": "Sn6–O5", "group": "O(Sn), which leaves", "length_ang": 1.967, "bond_order": 0.71, "charge": -1.03, "hydrogen_bonds_accepted": 0}, {"atoms": "Sn6–O7", "group": "OH", "length_ang": 1.975, "bond_order": 0.72, "charge": -0.91, "hydrogen_bonds_accepted": 0, "angle_from_the_leaving_atom": 105}, {"atoms": "Sn6–O8", "group": "OH", "length_ang": 1.995, "bond_order": 0.66, "charge": -0.9, "hydrogen_bonds_accepted": 1, "angle_from_the_leaving_atom": 103}, {"atoms": "Sn6–O9", "group": "OH", "length_ang": 1.979, "bond_order": 0.71, "charge": -0.91, "hydrogen_bonds_accepted": 0, "angle_from_the_leaving_atom": 114}], "highest_filled_eV": -11.376, "lowest_empty_eV": -0.592}, "etchant_with_its_waters": {"molecules": "NH₃ + 4 H₂O", "highest_filled_eV": -10.638, "imaginary_modes_counted_as_real_per_cm": ["34i"]}}, "mechanism": "hydrolysis, in which the metal's uptake of water isn't counted as a step of its own", "lowest_path_found": [{"point": "the reactants' complex", "molecules": "Sn₂H₁₃O₁₁⁻ + NH₄⁺", "free_energy_at_25_C_kJ_per_mol": {"ωB97M-V": -126.1, "PBE0-D3(BJ)": -108.9, "r²SCAN-D4": -142.8, "LC-ωPBE-D3(BJ)": -125.0, "ωB97M-V in C-PCM": -134.2}, "energy_without_thermal_terms_by_ωB97M-V_kJ_per_mol": -219.1, "centre": "Sn6", "centre's_charge": 1.95, "centre's_neighbours": [{"atoms": "Sn6–O5", "group": "OH(Sn), which leaves", "length_ang": 2.15, "bond_order": 0.39, "charge": -0.86, "hydrogen_bonds_accepted": 0}, {"atoms": "Sn6–O7", "group": "OH", "length_ang": 2.058, "bond_order": 0.53, "charge": -0.93, "hydrogen_bonds_accepted": 1, "angle_from_the_leaving_atom": 88}, {"atoms": "Sn6–O8", "group": "OH₂", "length_ang": 2.233, "bond_order": 0.31, "charge": -0.74, "hydrogen_bonds_accepted": 0, "angle_from_the_leaving_atom": 82}, {"atoms": "Sn6–O9", "group": "OH", "length_ang": 2.036, "bond_order": 0.59, "charge": -0.97, "hydrogen_bonds_accepted": 0, "angle_from_the_leaving_atom": 89}, {"atoms": "Sn6–O10", "group": "OH", "length_ang": 2.037, "bond_order": 0.59, "charge": -0.97, "hydrogen_bonds_accepted": 0, "angle_from_the_leaving_atom": 171}, {"atoms": "Sn6–O12", "group": "OH", "length_ang": 2.068, "bond_order": 0.51, "charge": -0.88, "hydrogen_bonds_accepted": 1, "angle_from_the_leaving_atom": 88}]}, {"point": "saddle 1", "what": "Between the two ends of its descents, Sn6–O5 breaks.", "unstable_mode_per_cm": "86i", "that_mode_mostly_changes": ["O5–Sn6"], "free_energy_at_25_C_kJ_per_mol": {"ωB97M-V": -78.9, "PBE0-D3(BJ)": -64.2, "r²SCAN-D4": -94.7, "LC-ωPBE-D3(BJ)": -77.1, "ωB97M-V in C-PCM": -90.7}, "energy_without_thermal_terms_by_ωB97M-V_kJ_per_mol": -168.7, "centre": "Sn6", "centre's_charge": 1.95, "centre's_neighbours": [{"atoms": "Sn6–O5", "group": "OH(Sn), which leaves", "length_ang": 3.08, "bond_order": 0.05, "charge": -0.9, "hydrogen_bonds_accepted": 1}, {"atoms": "Sn6–O7", "group": "OH", "length_ang": 2.043, "bond_order": 0.55, "charge": -0.88, "hydrogen_bonds_accepted": 1, "angle_from_the_leaving_atom": 75}, {"atoms": "Sn6–O8", "group": "OH", "length_ang": 2.013, "bond_order": 0.64, "charge": -0.95, "hydrogen_bonds_accepted": 0, "angle_from_the_leaving_atom": 174}, {"atoms": "Sn6–O9", "group": "OH", "length_ang": 2.057, "bond_order": 0.56, "charge": -0.92, "hydrogen_bonds_accepted": 1, "angle_from_the_leaving_atom": 85}, {"atoms": "Sn6–O10", "group": "OH", "length_ang": 2.069, "bond_order": 0.52, "charge": -0.88, "hydrogen_bonds_accepted": 1, "angle_from_the_leaving_atom": 85}, {"atoms": "Sn6–O12", "group": "OH", "length_ang": 2.03, "bond_order": 0.59, "charge": -0.94, "hydrogen_bonds_accepted": 1, "angle_from_the_leaving_atom": 63}]}, {"point": "the products' complex", "molecules": "SnH₈O₆ + SnH₅O₅⁻ + NH₄⁺", "free_energy_at_25_C_kJ_per_mol": {"ωB97M-V": -82.7, "PBE0-D3(BJ)": -71.2, "r²SCAN-D4": -99.5, "LC-ωPBE-D3(BJ)": -82.0, "ωB97M-V in C-PCM": -88.2}, "energy_without_thermal_terms_by_ωB97M-V_kJ_per_mol": -169.7, "centre": "Sn6", "centre's_charge": 1.97, "centre's_neighbours": [{"atoms": "Sn6–O5", "group": "OH₂(Sn), which leaves", "length_ang": 3.871, "bond_order": 0, "charge": -0.74, "hydrogen_bonds_accepted": 0}, {"atoms": "Sn6–O7", "group": "OH", "length_ang": 2.061, "bond_order": 0.53, "charge": -0.89, "hydrogen_bonds_accepted": 1}, {"atoms": "Sn6–O8", "group": "OH", "length_ang": 2.067, "bond_order": 0.55, "charge": -0.93, "hydrogen_bonds_accepted": 1}, {"atoms": "Sn6–O9", "group": "OH", "length_ang": 2.037, "bond_order": 0.56, "charge": -0.88, "hydrogen_bonds_accepted": 1}, {"atoms": "Sn6–O10", "group": "OH", "length_ang": 2.006, "bond_order": 0.66, "charge": -0.94, "hydrogen_bonds_accepted": 0}, {"atoms": "Sn6–O12", "group": "OH", "length_ang": 2.025, "bond_order": 0.59, "charge": -0.92, "hydrogen_bonds_accepted": 1}]}], "barrier": {"at_25_C_kJ_per_mol": {"ωB97M-V": 47.2, "PBE0-D3(BJ)": 44.6, "r²SCAN-D4": 48.1, "LC-ωPBE-D3(BJ)": 48.0, "ωB97M-V in C-PCM": 45.9}, "range_over_the_methods_kJ_per_mol": 3.5, "that_range_as_percent_of_ωB97M-V's_barrier": 7, "by_ωB97M-V_it_runs": "from the reactants' complex to saddle 1", "its_parts_by_ωB97M-V_kJ_per_mol": {"energy_in_a_vacuum": 13.3, "the_continuum": 37.1, "zero_point_energy": -2.7, "thermal_enthalpy": -0.6, "minus_T_times_entropy": 0.1}, "the_same_rise_by_the_structures'_B3LYP-D4_kJ_per_mol": 47.4}, "rates": [{"celsius": 25, "barrier_by_ωB97M-V_kJ_per_mol": 47.2, "log10_of_the_rate_per_second_with_1_mol_per_L_of_etchant": {"ωB97M-V": 4.5, "PBE0-D3(BJ)": 5.0, "r²SCAN-D4": 4.4, "LC-ωPBE-D3(BJ)": 4.4, "ωB97M-V in C-PCM": 4.7}}, {"celsius": 80, "barrier_by_ωB97M-V_kJ_per_mol": 47.5, "log10_of_the_rate_per_second_with_1_mol_per_L_of_etchant": {"ωB97M-V": 5.8, "PBE0-D3(BJ)": 6.2, "r²SCAN-D4": 5.7, "LC-ωPBE-D3(BJ)": 5.7, "ωB97M-V in C-PCM": 6.1}}], "net_reaction": {"about": "That bond's reaction with the neutral reagent, between separate molecules in the continuum with no explicit water, each at 1 mol/L but for water, which is pure. Against eight measured equilibria, ωB97M-V's net reactions are 28 kJ/mol (109%) too favourable for the four in which HF replaces a borate's OH, and 6 (47%) off on average for the rest.", "smiles": "O + [OH][Sn]([OH])([OH])[O][Sn]([OH])([OH])[OH] >> [OH][Sn]([OH])([OH])[OH] + [OH][Sn]([OH])([OH])[OH]", "free_energy_at_25_C_kJ_per_mol": {"ωB97M-V": -12.3, "PBE0-D3(BJ)": -11.3, "r²SCAN-D4": -11.2, "LC-ωPBE-D3(BJ)": -11.4, "CCSD(T)": -8.0, "ωB97M-V in C-PCM": -9.2}, "energy_without_thermal_terms_by_ωB97M-V_kJ_per_mol": 21.3}, "starts_in_the_search": 11683, "series": ["M(OH)₃–OM(OH)₃, in which what changes is the element M", "Sn(OH)₃ bound to a metal through O, in which what changes is the group that leaves", "Sn(OH)₃–OSn(OH)₃ with each etchant"], "structures_ang": {"the separate cluster": ["O -0.421 2.334 -2.634", "Sn 0.180 0.632 -1.827", "O -1.184 -0.805 -1.900", "O 1.748 0.266 -2.974", "O 0.705 0.895 0.064", "Sn 0.072 -0.106 1.635", "O -0.636 1.274 2.857", "O -1.339 -1.302 0.886", "O 1.493 -1.067 2.622", "H -1.204 2.687 -2.177", "H -1.347 -1.128 -0.982", "H 2.152 -0.593 -2.761", "H -0.697 0.946 3.771", "H -1.331 -2.187 1.290", "H 1.810 -1.846 2.132"], "the reactants' complex": ["O -1.643 -0.522 2.100", "Sn -1.928 -0.599 0.059", "O -3.123 -2.258 0.084", "O -3.388 0.822 0.169", "O -0.384 0.880 0.026", "Sn 1.593 1.130 0.836", "O 2.290 1.335 -1.090", "O 0.559 0.576 2.736", "O 1.163 3.089 1.188", "O 3.323 1.410 1.874", "N 0.961 -0.459 -2.722", "O 1.863 -0.910 0.634", "O -1.701 -0.537 -1.991", "O -0.292 -2.106 0.087", "H -1.782 -1.389 2.511", "H -4.054 -1.988 0.089", "H -3.671 1.079 -0.722", "H 2.226 2.257 -1.385", "H 0.371 1.351 3.291", "H 0.255 3.290 0.915", "H 1.062 -0.220 -3.713", "H -2.217 -1.242 -2.412", "H -0.064 -0.506 -2.467", "H 1.391 -1.376 -2.563", "H 1.458 0.262 -2.129", "H 2.252 -1.292 1.436", "H 3.865 0.606 1.855", "H -0.348 0.119 2.545", "H -0.465 1.420 -0.775", "H 0.621 -1.662 0.299", "H -0.192 -2.559 -0.766"], "saddle 1": ["O 1.454 1.942 2.300", "Sn 0.742 0.041 2.098", "O 2.273 -0.917 3.044", "O -0.570 0.005 3.664", "O -0.533 0.723 0.672", "Sn -0.988 -0.834 -1.946", "O 0.995 -0.343 -1.976", "O -1.437 -1.960 -3.554", "O -1.371 1.011 -2.772", "O -0.439 -2.486 -0.827", "N -0.238 2.810 -1.004", "O -2.589 -0.621 -0.715", "O -0.070 -1.973 1.638", "O 2.100 -0.266 0.352", "H 2.681 -1.039 0.424", "H 2.052 -1.020 3.982", "H -0.548 0.858 4.125", "H 1.150 0.493 -2.445", "H -1.713 -1.398 -4.296", "H -2.327 1.161 -2.845", "H 0.739 3.050 -1.196", "H 0.469 -2.684 2.021", "H -0.761 3.661 -0.781", "H -0.664 2.315 -1.826", "H -0.299 2.108 -0.215", "H 2.253 1.943 2.849", "H -2.787 -1.463 -0.274", "H 0.360 -2.904 -1.185", "H -1.403 0.284 0.623", "H -0.194 -2.196 0.637", "H 1.663 -0.302 -0.570"], "the products' complex": ["O 0.302 -1.524 -0.238", "Sn 1.459 -0.741 -1.703", "O 3.045 -2.019 -1.536", "O 2.450 0.449 -3.028", "O 2.436 0.504 -0.110", "Sn -0.714 1.136 2.050", "O 1.122 1.941 1.570", "O -2.529 0.155 2.175", "O -1.334 1.750 0.208", "O -0.980 2.407 3.578", "N -2.407 -1.469 -0.128", "O 0.347 -0.557 2.383", "O 0.328 -1.779 -3.051", "O 0.005 0.945 -1.830", "H -0.228 -1.245 2.756", "H 2.795 -2.802 -1.021", "H 3.207 -0.033 -3.396", "H 1.035 2.847 1.236", "H -2.620 -0.340 3.004", "H -2.275 1.557 0.068", "H 0.506 -1.203 0.669", "H 1.887 1.093 0.526", "H -2.838 -0.993 -0.927", "H -2.803 -2.411 -0.049", "H -1.353 -1.520 -0.261", "H -2.593 -0.924 0.749", "H -0.513 1.246 -1.002", "H -1.855 2.280 3.979", "H 3.123 1.074 -0.492", "H 0.607 -1.569 -3.955", "H 0.387 1.744 -2.227"]}, "run_times": ["search by a learned potential (OrbMol-v2) plus a model of solvation (31 atoms): 843 s on 32 vCPUs (AMD EPYC).", "convergence of saddles, with the descents to their ends, by B3LYP-D4 in C-PCM water, in PySCF, 2 runs (31 atoms): 792 to 1,050 s each on 16 vCPUs (AMD EPYC).", "relaxation of the lowest candidates by B3LYP-D4 in C-PCM water, in PySCF, 4 runs (31 atoms): 334 to 699 s each on 16 vCPUs (AMD EPYC, Intel Xeon).", "search by a learned potential (OrbMol-v2) plus a model of solvation, 5 runs (15 to 31 atoms): 139 to 642 s each on 16 vCPUs (AMD EPYC).", "vibrations by B3LYP-D4 in C-PCM water, in PySCF, 3 runs (31 atoms): 1,005 to 1,572 s each on 32 vCPUs (AMD EPYC, Intel Xeon).", "def2-TZVPD single points in PySCF, in four functionals in SMD water, and in ωB97M-V also in C-PCM and a vacuum, 6 runs (31 atoms): 844 to 1,468 s each on 8 vCPUs (AMD EPYC, Intel Xeon).", "relaxation of the lowest candidates by B3LYP-D4 in C-PCM water, in PySCF (15 atoms): 288 s on 8 vCPUs (AMD EPYC).", "vibrations by B3LYP-D4 in C-PCM water, in PySCF (15 atoms): 254 s on 16 vCPUs (AMD EPYC).", "relaxation of the lowest candidates by B3LYP-D4 in C-PCM water, in PySCF, 7 runs (3 to 16 atoms): 17 to 155 s each on 4 vCPUs (AMD EPYC).", "vibrations by B3LYP-D4 in C-PCM water, in PySCF, 4 runs (3 to 16 atoms): 7 to 268 s each on 4 vCPUs (AMD EPYC, Intel Xeon).", "def2-TZVPD single points in PySCF, in four functionals in SMD water, and in ωB97M-V also in C-PCM and a vacuum, 5 runs (3 to 16 atoms): 18 to 378 s each on 4 vCPUs (AMD EPYC).", "search by a learned potential (OrbMol-v2) plus a model of solvation, 2 runs (3 to 9 atoms): 10 to 143 s each on 4 vCPUs (AMD EPYC)."]}